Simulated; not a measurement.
{"formula": "HfSnS3", "space_group": "Pnma", "property": "point defect", "of": {"defect": "Ho on Sn's site"}, "method": {"name": "r²SCAN+rVV10 supercell at one k-point, searched from several starting structures in PBEsol, corrected for its size, and set against HSE06's band edges, with the 4f electrons of Ho held in the core, as many as Ho³⁺ has", "program": "VASP 6.6.1, with our DFT code for the band edges and the permittivity, and pydefect 0.10.1 for the correction", "known_error": "This sort of defect wasn't checked systematically, but donors' levels deeper than 0.1 eV were 0.4 eV from measured ones on average, and anion vacancies' 0.6 eV; any level at which the 4f shell of Ho gains or loses an electron is missing, and so is any charge that needs one; formation energies were 0.5 eV off for Schottky and Frenkel pairs, nearly all in halides, and a like calculation of neutral oxygen vacancies was 0.8 eV off."}, "notes": ["Charges from +1 to −1 were calculated, in a supercell of 60 atoms whose images lie 9.9 Å apart. There, at one mean-value k-point, away from Γ, VASP relaxed ten defect structures with PBEsol, and then, with r²SCAN+rVV10, the best at each charge that the defect held. A relaxation stops, often at its first step in the second functional, once it is predicted to gain under 4 meV more in the first or 8 meV in the second, and that gain is counted. One that runs out of steps may have up to 50 meV left. The size correction (after Kumagai and Oba) uses a static permittivity of 15 to 28 by axis.", "Only the nearest neighbours are listed, so longer bonds may be left out.", "The remaining notes are on the crystal's structure and ground state.", "The gap in r²SCAN+rVV10 is typically 20 to 30% too narrow, by our tests."], "caution": "Some of these results are doubtful; see the notes after them.", "values": {"host_band_gap_eV": 1.67, "stable_charges": [1, 0], "transition_levels": [{"charges": "+1/0", "above_valence_band_eV": 1.65, "below_conduction_band_eV": 0.02, "kind": "shallow donor"}], "formation_energy_with_fermi_level_at_valence_band_top_eV": {"+1": -0.01, "0": 1.64}, "formation_energy_with_fermi_level_in_mid_gap_eV": 0.83, "growth_for_these_energies": {"favours_the_defect": "most", "chemical_potentials_from_elements_at_0_K_eV": {"Ho": -4.47, "Sn": 0.0}, "in_equilibrium_with": ["elemental Sn", "solid HfS₂ from the Materials Project", "solid Ho₂HfS₅ from the Materials Project"]}}, "structure": {"cell": {"a": 9.232, "b": 3.694, "c": 13.888}, "sites": [["Hf", "4c", 0.1604, 0.25, 0.0498], ["Sn", "4c", 0.0439, 0.25, 0.6712], ["S", "4c", 0.0142, 0.25, 0.8933], ["S", "4c", 0.1723, 0.25, 0.4942], ["S", "4c", 0.2691, 0.25, 0.2158]], "relaxed_in": "r²SCAN+rVV10", "starting_structure": "a measured one from the Crystallography Open Database"}, "ground_state": {"method": "r²SCAN+rVV10", "program": "our DFT code", "energy_above_hull_meV_per_atom": 0, "magnetic_order": "none"}, "notes_on_the_results": {"notes": ["Aligned by the mean electrostatic potential, HSE06's valence-band top lies 0.20 eV below r²SCAN+rVV10's, and its conduction-band bottom 0.21 eV above r²SCAN+rVV10's, whose gap is 1.26 eV with the supercell's settings. These values leave out spin–orbit coupling, which hardly changes the ground state's gap. Unless it is said below, a deep level stays put while those edges move, so its depth changes by that edge's shift.", "The level (+1/0) is shallow: no deeper state of its electron was found by a search that began in PBEsol, and a hydrogen-like model with a calculated band mass of 0.67 free-electron masses binds it by roughly 0.022 eV.", "At a charge of +1, it has 8 S at 2.68 to 3.16 Å, where Sn had 4 S at 2.60 to 3.10 Å, and lies 0.6 Å off the site.", "The 4f electrons of Ho are held in the core, so any band edge, level or trapping that they would bring is left out. At a charge of −1 the extra electrons spread widely from each of the search's usual starting structures that settled in PBEsol, whose conduction band lies too low. So four distorted starting structures were relaxed again at a k-point where that band lies 0.27 eV higher. None gave a settled structure with those electrons localised in the gap. A DX centre isn't ruled out.", "With the Fermi level less than 0.01 eV above the valence-band top its energy is below zero, so it would form until it had pushed the Fermi level back."]}, "run_times": {"this_property": ["Our DFT code, r²SCAN single point, 2 runs (20 atoms): 7 s (20 k-points) and 30 s (84 k-points) on 4 vCPUs (AMD EPYC).", "Our DFT code, r²SCAN single point with band energies, 2 runs (20 atoms, 20 k-points): 11 s (bands at 20 k-points) and 14 s (bands at 92 k-points) on 16 vCPUs (AMD EPYC).", "Our DFT code, HSE06 single point with band energies (20 atoms, 32 k-points, bands at 4 k-points): 3.8 min on 32 vCPUs (AMD EPYC).", "Our DFT code, r²SCAN single point with band energies (20 atoms, 48 k-points, bands at 4 k-points): 32 s on 4 vCPUs (AMD EPYC).", "Our DFT code, r²SCAN DFPT Γ-point phonons, permittivity and Born charges with their ground state (20 atoms, 60 k-points, further k-points of its own for the field's response): 3.5 min on 16 vCPUs (AMD EPYC).", "pydefect, finite-size charge corrections, 11 runs: 2 to 3 s each on 4 vCPUs (Intel Xeon), summing to 24 s.", "Its runs, timed or not, include those on the perfect crystal, and any on an element, but not those behind its hull of competing phases."]}}